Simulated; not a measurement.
{"what": "the O 1s, Al 2p, In 3d and Ga 2p XPS lines at a defect", "defect": "a vacancy of O", "passivant": "H", "place": "0.6 Å into the amorphous In₃GaZn₂O₈ from interface 2, amorphous In₃GaZn₂O₈ over amorphous Al₂O₃", "stack": "amorphous Al₂O₃ on amorphous In₃GaZn₂O₈", "series": ["XPS lines: the passivants of one O vacancy (at O135, a vacancy of O) in a stack of amorphous Al₂O₃ on amorphous In₃GaZn₂O₈, by the passivant", "XPS lines: H, at the vacancy that O135 leaves in a stack of amorphous Al₂O₃ on amorphous InGa₃Zn₂O₈, and in stacks made from the same glass, by the channel's share of In among In and Ga"], "model": "The clean cell has 270 atoms and is 11.0 × 11.0 Å in the plane. It repeats 15 Å of amorphous In₃GaZn₂O₈ and 12 Å of amorphous Al₂O₃, with no vacuum. The periodic stack has 15 Å of amorphous In₃GaZn₂O₈ and 12 Å of amorphous Al₂O₃, with two abrupt interfaces and no hydrogen. Both glasses were melted and quenched together, with walls to keep their cations from mixing, on the learned potential NEP89, and then annealed on the learned potential PET-MAD, while a restraint kept the layers from polarising along the normal. This one was chosen from 8 that r²SCAN relaxed, by their energies, gaps, built-in fields and odd coordinations. It was quenched as InGaZnO₄, and In then replaced half of the Ga, evenly in depth and on the sites with more neighbours. r²SCAN aged it by keeping whichever of 882 local disturbances lowered it, and relaxed its atoms and its period at a fixed area. The glass rearranged on that replacement, with atoms moving by up to 2.1 Å, so a site may have other neighbours than in the InGaZnO₄ stack. It is one model of many possible local structures.", "method": "XPS binding energies by ΔSCF in VASP 6.6.1, with plane waves to 420 eV and PAW potentials, in the screened hybrid HSE06, the meta-GGA r²SCAN and the GGA PBEsol, each self-consistent. A binding energy is the total energy with one core electron taken from one atom, less the ground state's, with the atoms held. The valence electrons relax about the hole. The hole is spherical and has no spin, and the other core electrons are frozen, so there are no multiplets, spin–orbit splittings, satellites or widths. The structures were relaxed beforehand in our DFT code's HSE06. The runs have the one k-point (¼, ¼, ¼). The electron leaves the cell, and the hole's periodic images are removed by this study's own solution of Komsa and Pasquarello's model, with the layers' calculated optical permittivities. That leaves a lone hole at its nearest interface, with the thick layer on each side going on for ever, and with any layer of under 8.5 Å between them as it is. No layer has free carriers. The defect has the lowest form that a search found near its site, from starts that were built by rule or proposed by learned potentials. It's named as it was built, and its bonds show what it became. Only a few of the added and near atoms have a hole. Most near ones were picked for a bond to an added atom or for the largest change of their potential in our DFT code, so they aren't typical. Each charge has the spin that a search for lower electronic states found in our DFT code, and keeps it with the hole. Of the charges that stayed at the defect, those given are up to three that HSE06 has lowest as the Fermi level crosses the upper half of the gap of amorphous In₃GaZn₂O₈, with the one at its top, and the neutral one of a bare O vacancy. None under −4 was tried, and those over +4 only for some impurities and added protons. The defect's own images are removed by that model too, with static permittivities, and its cell is lined up with the clean stack at the far atoms. The PAW files are Al_GW, Ga_d, H, In_d, O and Zn. VASP's warning from BRMIX comes once, as a charged cell's run starts from neutral atoms' densities, and is harmless there. Where mixing didn't settle, a run went on by direct minimisation, and any error from FEXCP is that first try's.", "known_errors": "Against measurements, this study's HSE06 values (r²SCAN's at metals) were off on average by 0.32 eV (28.4%) in 55 shifts of atoms at interfaces or defects (with the right sign in 50 of the 51 of 0.3 eV or more), 0.33 eV (12.1%) in 16 shifts between layers (with the right sign in 16 of the 16 of 0.3 eV or more) and 0.42 eV (42% of a typical shift of 1 eV) in 38 lines counted from another element's or from a metal's Fermi level. Our marks are 25% with nine right signs in ten for each of the first two groups, and 0.5 eV for the third. By those, the first misses. Without GeO₂'s values, whose miss led us to change Ge's PAW file, the first group was 0.29 eV (26.6%) off, and the first misses. 49 more measured values have no calculated one. A measured peak's assignment to a bonding is itself often inferred, and some were measured on another shell, as Ga's and Ge's 3d. Of the shifts in the first two groups, O's 12 were 0.50 eV (32.1%) off; In's 2 were 0.20 eV (41%) off, too small; Ga's 6 were 0.39 eV (55%) off, too small. As a test of the frozen core, HSE06's shifts between gas molecules were set against all-electron ΔSCF in PySCF: O 1s was, on average over 15 shifts, 0.02 eV (1%) off; Al 2p was, on average over 2 shifts, 0.15 eV (12%) off; In 3d was, in one shift, within 0.01 eV (1%); Ga 2p was, on average over 2 shifts, 0.08 eV (5%) too large. In r²SCAN, a cell of twice the area moved six shifts in three clean stacks by up to 0.04 eV (4% of a shift of 1 eV), and a 4 × 4 mesh of k-points by up to 0.01. A shift between two layers includes this model's interface dipole. Its error can only be judged from the band offsets, which have the functional's own error too. Over this study's defects the size checks average 0.02, 0.03 and 0.07 eV at charges 0, ±1 and ±2 (about 9, 3 and 6% of the initial-state changes), though far-reaching forms have none. At ±3 and ±4, where few have one, the correction for the defect's images averages 0.4 eV (25%). No higher charge has one, so those are the least sure. ", "notes": ["With the defect in charge +3, the passivant has left the vacancy's neighbours, and bonds only to O114; H271 lies 2.6 Å from the site of O135, on which it was put; 19 bonds beyond the defect's own atoms have formed or broken, so the changes include a rearrangement of the stack.", "A hole and its periodic images can pull an empty level under the filled ones, and the lowest state then has electrons in that level, which sudden photoemission need not put there. Where that happened or was likely, or the run didn't settle, the value is instead that of the state which direct minimisation reaches from the ground state's orbitals, with no empty bands, of which VASP warns. That is so in r²SCAN and PBEsol for In32 in charge +3."], "conventions": "A shift is positive where the binding energy is higher, and counts from a layer's mean line in the clean stack: O 1s, In 3d and Ga 2p from that of the amorphous In₃GaZn₂O₈ and O 1s and Al 2p from that of the amorphous Al₂O₃. A mean line is that of the layer's regular inner atoms, with their mean initial state and the mean screening of up to three of them. A shift's initial-state part is that of the core's Kohn–Sham level in the ground state, and its final-state part is the rest, which comes from how the hole is screened. Where both layers have an element, each atom's shift counts from the layer in which it lies. No shift between the two layers is given, since this model's interface dipole is probably far from a real stack's. Each binding energy is calculated as a difference from the same line in a gas, and put on an absolute scale by the measured O 1s at 539.9 eV in H₂O (as given in Huang, J. Chem. Theory Comput., 20, 7990, 2024) and Al 2p at 79.33 eV in Al(C₅H₇O₂)₃ (as given in Schaaf, Lawrence Berkeley Laboratory preprint LBL-4176, 1975, on an old scale that is probably about 0.2 eV low). A shift uses no measured value. The valence edge of amorphous In₃GaZn₂O₈ is its bulk's, at the layer's middle in the clean stack, in each functional's own bands, and a crystal's includes spin–orbit coupling. Its distance from this cell's last filled level is our DFT code's, with r²SCAN's for PBEsol. A measurement from the Fermi level is higher by that level's height over the edge. An IAO charge is an atom's charge in our DFT code's intrinsic atomic orbitals, in HSE06, without the hole. Atoms keep their numbers in the clean stack. A depth counts from the plane that divides two layers, which an interface's own atoms can lie on either side of. Interface 1 is amorphous In₃GaZn₂O₈ under amorphous Al₂O₃. Interface 2 is amorphous In₃GaZn₂O₈ over amorphous Al₂O₃. Added atoms follow the last. A change is an atom's binding energy with the defect, less its own in the clean stack. Places in Å count from the defect's centre, with z across the layers. In the model of the images the defect is three Gaussian charges of either sign, at that centre and 4 Å above and below it, which add up to its own and are fitted to the far atoms' levels.", "mean_lines_of_the_clean_stack": [{"line": "In 3d", "layer": "amorphous In₃GaZn₂O₈", "inner_atoms": 18, "of_which_a_hole_counts_in_the_mean": 3, "shift_eV": "the zero", "In 3d binding energy from the valence edge of amorphous In₃GaZn₂O₈, less that of gaseous InCl₃ from the vacuum, eV": {"HSE06": -11.09, "r²SCAN": -10.31, "PBEsol": -10.1}, "standard_deviation_of_their_initial_state_shifts_in_PBEsol_eV": 0.25, "slope_of_the_layer's_initial_state_shifts_along_z_in_PBEsol_eV_per_nm": 0.07, "part of the line that is screening by the other layers, in the continuum model, eV": 0.03}, {"line": "Ga 2p", "layer": "amorphous In₃GaZn₂O₈", "inner_atoms": 6, "of_which_a_hole_counts_in_the_mean": 3, "shift_eV": "the zero", "Ga 2p binding energy from the valence edge of amorphous In₃GaZn₂O₈, less that of gaseous GaCl₃ from the vacuum, eV": {"HSE06": -10.93, "r²SCAN": -10.17, "PBEsol": -9.94}, "standard_deviation_of_their_initial_state_shifts_in_PBEsol_eV": 0.24, "slope_of_the_layer's_initial_state_shifts_along_z_in_PBEsol_eV_per_nm": 0.07, "part of the line that is screening by the other layers, in the continuum model, eV": 0.04}, {"line": "O 1s", "layer": "amorphous In₃GaZn₂O₈", "inner_atoms": 47, "of_which_a_hole_counts_in_the_mean": 3, "shift_eV": "the zero", "O 1s binding energy from the valence edge of amorphous In₃GaZn₂O₈, eV": {"HSE06": 527.79, "r²SCAN": 528.61, "PBEsol": 528.94}, "standard_deviation_of_their_initial_state_shifts_in_PBEsol_eV": 0.36, "slope_of_the_layer's_initial_state_shifts_along_z_in_PBEsol_eV_per_nm": 0.07, "part of the line that is screening by the other layers, in the continuum model, eV": 0.03}, {"line": "Al 2p", "layer": "amorphous Al₂O₃", "inner_atoms": 25, "of_which_a_hole_counts_in_the_mean": 3, "shift_eV": "the zero", "Al 2p binding energy on a scale that puts the mean O 1s line of the amorphous Al₂O₃ at 531 eV, eV": {"HSE06": 74.49, "r²SCAN": 74.42, "PBEsol": 74.34}, "standard_deviation_of_their_initial_state_shifts_in_PBEsol_eV": 0.36, "slope_of_the_layer's_initial_state_shifts_along_z_in_PBEsol_eV_per_nm": 0.36, "part of the line that is screening by the other layers, in the continuum model, eV": -0.06}, {"line": "O 1s", "layer": "amorphous Al₂O₃", "inner_atoms": 37, "of_which_a_hole_counts_in_the_mean": 3, "shift_eV": "the zero", "standard_deviation_of_their_initial_state_shifts_in_PBEsol_eV": 0.4, "slope_of_the_layer's_initial_state_shifts_along_z_in_PBEsol_eV_per_nm": 0.36, "part of the line that is screening by the other layers, in the continuum model, eV": -0.06}], "the_same_atoms_in_the_clean_stack": [{"atom": "O114", "place": "0.2 Å into the amorphous In₃GaZn₂O₈ from interface 2", "bonds_angstrom": {"Al181": 1.737, "Zn46": 1.944, "In28": 2.059}, "bond_angles_degrees": [109, 123, 124], "iao_charge": -0.99, "O 1s shift, eV": {"HSE06": 0.8, "r²SCAN": 0.82, "PBEsol": 0.75}, "parts_of_PBEsol's_shift_eV": {"initial_state": 0.06, "final_state": 0.69}}, {"atom": "Al181", "place": "0.4 Å into the amorphous Al₂O₃ from interface 2", "bonds_angstrom": {"O135": 1.736, "O114": 1.737, "O208": 1.774, "O194": 1.779}, "iao_charge": 1.33, "Al 2p shift, eV": {"HSE06": -0.25, "r²SCAN": -0.28, "PBEsol": -0.25}, "parts_of_PBEsol's_shift_eV": {"initial_state": -0.17, "final_state": -0.08}}, {"atom": "In32", "place": "1.1 Å into the amorphous In₃GaZn₂O₈ from interface 2", "bonds_angstrom": {"O256": 2.112, "O135": 2.142, "O209": 2.146, "O80": 2.167, "O257": 2.303, "O109": 2.308}, "iao_charge": 1.23, "In 3d shift, eV": {"HSE06": 0.26, "r²SCAN": 0.27, "PBEsol": 0.26}, "parts_of_PBEsol's_shift_eV": {"initial_state": 0.11, "final_state": 0.15}}, {"atom": "Ga5", "place": "1.0 Å into the amorphous In₃GaZn₂O₈ from interface 2", "bonds_angstrom": {"O257": 1.909, "O121": 1.916, "O135": 1.943, "O89": 1.966, "O96": 2.125}, "iao_charge": 1.07, "Ga 2p shift, eV": {"HSE06": 0.39, "r²SCAN": 0.37, "PBEsol": 0.35}, "parts_of_PBEsol's_shift_eV": {"initial_state": 0.24, "final_state": 0.11}}], "with_the_defect": [{"charge": "+3", "net_spin_moment_mu_B": 0, "Fermi levels at which our DFT code's HSE06 has it lowest of the charges that stayed at the defect, in eV over the valence edge of amorphous In₃GaZn₂O₈ where that layer comes nearest, in a gap of 2.26 eV": [0.0, 1.94], "place": "1.2 Å into the amorphous In₃GaZn₂O₈ from interface 2", "new_bonds_angstrom": {"In9–O252": 2.23, "Ga15–O203": 2.11, "In19–O126": 2.41, "In27–O120": 2.39, "Zn46–O77": 2.11, "Zn46–O128": 1.92, "O73–Al181": 1.83, "O114–H271": 0.99, "O134–Al171": 2.12, "Al162–O239": 2.2, "Al170–O222": 1.79}, "broken_bonds_angstrom": {"In9–O89": 2.55, "In9–O96": 3.27, "In28–O94": 3.16, "Zn46–O114": 3.29, "Zn46–O136": 3.26, "O97–Al187": 3.04, "Al159–O249": 2.41, "Al165–O222": 3.12, "Al170–O252": 2.99}, "atoms_with_a_hole": [{"atom": "O114", "which": "bonded to the added H", "place": "0.7 Å into the amorphous In₃GaZn₂O₈ from interface 2", "bonds_angstrom": {"H271": 0.989, "Al181": 1.75, "In28": 2.165}, "bond_angles_degrees": [110, 123, 125], "iao_charge": -0.78, "O 1s shift, eV": {"HSE06": 3.7, "r²SCAN": 3.63, "PBEsol": 3.33}, "parts_of_PBEsol's_shift_eV": {"initial_state": 2.03, "final_state": 1.3}, "change_eV": {"HSE06": 2.9, "r²SCAN": 2.81, "PBEsol": 2.58}, "parts_of_PBEsol's_change_eV": {"initial_state": 1.97, "final_state": 0.61}}, {"atom": "Al181", "which": "2.4 Å from the defect's centre", "place": "0.8 Å into the amorphous Al₂O₃ from interface 2", "bonds_angstrom": {"O208": 1.734, "O114": 1.75, "O194": 1.76, "O73": 1.831}, "iao_charge": 1.4, "Al 2p shift, eV": {"HSE06": 1.98, "r²SCAN": 1.87, "PBEsol": 1.76}, "parts_of_PBEsol's_shift_eV": {"initial_state": 1.73, "final_state": 0.03}, "change_eV": {"HSE06": 2.23, "r²SCAN": 2.15, "PBEsol": 2.01}, "parts_of_PBEsol's_change_eV": {"initial_state": 1.89, "final_state": 0.12}}, {"atom": "In32", "which": "4.1 Å from the defect's centre", "place": "1.1 Å into the amorphous In₃GaZn₂O₈ from interface 2", "bonds_angstrom": {"O256": 2.04, "O209": 2.077, "O80": 2.084, "O257": 2.249, "O109": 2.477}, "iao_charge": 1.23, "In 3d shift, eV": {"HSE06": 1.46, "r²SCAN": 1.4, "PBEsol": 1.31}, "parts_of_PBEsol's_shift_eV": {"initial_state": 1.32, "final_state": -0.01}, "change_eV": {"HSE06": 1.2, "r²SCAN": 1.13, "PBEsol": 1.05}, "parts_of_PBEsol's_change_eV": {"initial_state": 1.21, "final_state": -0.16}}, {"atom": "Ga5", "which": "4.8 Å from the defect's centre", "place": "1.2 Å into the amorphous In₃GaZn₂O₈ from interface 2", "bonds_angstrom": {"O96": 1.848, "O121": 1.858, "O257": 1.913, "O89": 1.915}, "iao_charge": 1.05, "Ga 2p shift, eV": {"HSE06": 0.9, "r²SCAN": 0.86, "PBEsol": 0.8}, "parts_of_PBEsol's_shift_eV": {"initial_state": 0.83, "final_state": -0.03}, "change_eV": {"HSE06": 0.51, "r²SCAN": 0.49, "PBEsol": 0.45}, "parts_of_PBEsol's_change_eV": {"initial_state": 0.59, "final_state": -0.14}}], "near_atoms_angstrom": {"H271": [0.0, 0.0, 0.0], "O114": [0.5, -0.69, -0.5], "O65": [-0.45, 1.52, 1.08], "Al181": [-0.1, -1.42, -1.97], "In28": [2.59, -0.63, 0.08], "Zn46": [1.08, 2.45, 0.29], "O77": [2.32, 1.03, 1.25], "O208": [-1.23, -0.27, -2.61], "O231": [-0.49, -0.64, 2.89], "O136": [-1.54, 2.35, -1.66], "In22": [0.59, 1.13, 3.05], "In35": [-2.39, -0.14, 2.32], "O109": [-3.37, 0.2, 0.5], "Al185": [-1.23, 1.43, -3.09], "Zn55": [-3.09, 1.87, -0.54], "O76": [2.77, -2.17, 1.34], "O194": [1.17, -2.42, -2.67], "In32": [-3.4, -2.2, -0.1], "Ga5": [-0.84, -4.74, -0.02]}, "PBEsol's initial-state changes of the near atoms' lines, with no hole, eV": {"O114 1s": 1.97, "O65 1s": 0.56, "Al181 2p": 1.89, "In28 3d": 0.9, "Zn46 2p": 0.63, "O77 1s": 1.1, "O208 1s": 0.95, "O231 1s": 0.79, "O136 1s": -0.12, "In22 3d": 0.73, "In35 3d": 0.69, "O109 1s": 0.53, "Al185 2p": 0.48, "Zn55 2p": 0.78, "O76 1s": 0.51, "O194 1s": 1.28}}, {"charge": "+1", "net_spin_moment_mu_B": 0, "Fermi levels at which our DFT code's HSE06 has it lowest of the charges that stayed at the defect, in eV over the valence edge of amorphous In₃GaZn₂O₈ where that layer comes nearest, in a gap of 2.26 eV": [1.95, 2.26], "place": "0.8 Å into the amorphous In₃GaZn₂O₈ from interface 2", "new_bonds_angstrom": {"In32–H271": 2.05, "Al181–H271": 1.67}, "atoms_with_a_hole": [{"atom": "O114", "which": "2.8 Å from the defect's centre", "place": "0.2 Å into the amorphous In₃GaZn₂O₈ from interface 2", "bonds_angstrom": {"Al181": 1.734, "Zn46": 1.942, "In28": 2.061}, "bond_angles_degrees": [108, 123, 125], "iao_charge": -0.99, "O 1s shift, eV": {"HSE06": 0.98, "r²SCAN": 1.0, "PBEsol": 0.92}, "parts_of_PBEsol's_shift_eV": {"initial_state": 0.28, "final_state": 0.64}, "change_eV": {"HSE06": 0.19, "r²SCAN": 0.18, "PBEsol": 0.17}, "parts_of_PBEsol's_change_eV": {"initial_state": 0.22, "final_state": -0.05}}, {"atom": "Al181", "which": "bonded to the added H", "place": "0.4 Å into the amorphous Al₂O₃ from interface 2", "bonds_angstrom": {"H271": 1.673, "O114": 1.734, "O208": 1.754, "O194": 1.773}, "iao_charge": 1.22, "Al 2p shift, eV": {"HSE06": 0.33, "r²SCAN": 0.26, "PBEsol": 0.22}, "parts_of_PBEsol's_shift_eV": {"initial_state": 0.55, "final_state": -0.33}, "change_eV": {"HSE06": 0.58, "r²SCAN": 0.53, "PBEsol": 0.48}, "parts_of_PBEsol's_change_eV": {"initial_state": 0.72, "final_state": -0.24}}, {"atom": "In32", "which": "bonded to the added H", "place": "1.1 Å into the amorphous In₃GaZn₂O₈ from interface 2", "bonds_angstrom": {"H271": 2.046, "O256": 2.091, "O209": 2.121, "O80": 2.149, "O257": 2.294, "O109": 2.302}, "iao_charge": 1.18, "In 3d shift, eV": {"HSE06": 0.82, "r²SCAN": 0.8, "PBEsol": 0.75}, "parts_of_PBEsol's_shift_eV": {"initial_state": 0.72, "final_state": 0.03}, "change_eV": {"HSE06": 0.56, "r²SCAN": 0.53, "PBEsol": 0.49}, "parts_of_PBEsol's_change_eV": {"initial_state": 0.61, "final_state": -0.12}}, {"atom": "Ga5", "which": "2.8 Å from the defect's centre", "place": "1.2 Å into the amorphous In₃GaZn₂O₈ from interface 2", "bonds_angstrom": {"O121": 1.851, "O257": 1.866, "O96": 1.88, "O89": 1.922}, "iao_charge": 1.05, "Ga 2p shift, eV": {"HSE06": 0.87, "r²SCAN": 0.84, "PBEsol": 0.78}, "parts_of_PBEsol's_shift_eV": {"initial_state": 0.79, "final_state": -0.01}, "change_eV": {"HSE06": 0.48, "r²SCAN": 0.47, "PBEsol": 0.43}, "parts_of_PBEsol's_change_eV": {"initial_state": 0.55, "final_state": -0.12}}], "near_atoms_angstrom": {"H271": [0.0, 0.0, 0.0], "Al181": [1.01, 0.59, -1.2], "In32": [-2.02, -0.17, 0.3], "O208": [-0.11, 1.47, -2.23], "O73": [-0.46, -1.15, -2.44], "O114": [2.07, 1.8, -0.57], "O256": [-1.56, -0.41, 2.33], "Ga5": [0.28, -2.8, 0.4], "O121": [1.08, -1.92, 1.82], "O257": [-1.53, -2.4, 0.56], "O194": [2.05, -0.59, -2.01], "Al166": [-1.37, 0.27, -2.75], "O109": [-2.22, 2.02, 0.97], "O209": [-2.68, 0.45, -1.61], "Al160": [1.04, -1.94, -2.61], "In35": [-1.18, 1.81, 2.77], "O89": [1.13, -3.13, -1.29]}, "PBEsol's initial-state changes of the near atoms' lines, with no hole, eV": {"Al181 2p": 0.72, "In32 3d": 0.61, "O208 1s": 0.29, "O73 1s": 0.71, "O114 1s": 0.22, "O256 1s": 0.39, "Ga5 2p": 0.55, "O121 1s": 0.45, "O257 1s": 0.58, "O194 1s": 0.45, "Al166 2p": 0.34, "O109 1s": 0.23, "O209 1s": 0.4, "Al160 2p": 0.63, "In35 3d": 0.25, "O89 1s": 0.59}}], "agreement_of_the_functionals_on_the_changes": {"margin": 0.1, "all methods": {"on_each_atom's_sign": {"agree": 8, "disagree": 0}, "on_each_pair's_order": {"agree": 22, "disagree": 0, "too_close_to_tell": 6}}, "r²SCAN against HSE06": {"on_each_atom's_sign": {"agree": 8, "disagree": 0}, "on_each_pair's_order": {"agree": 22, "disagree": 0, "too_close_to_tell": 6}, "mean_difference": -0.045, "mean_absolute_difference_as_percent_of_the_mean_size": 4.2, "mean_absolute_difference_in_changes_between_atoms_as_percent_of_their_mean_size": 3.6}, "PBEsol against HSE06": {"on_each_atom's_sign": {"agree": 8, "disagree": 0}, "on_each_pair's_order": {"agree": 22, "disagree": 0, "too_close_to_tell": 6}, "mean_difference": -0.124, "mean_absolute_difference_as_percent_of_the_mean_size": 11.4, "mean_absolute_difference_in_changes_between_atoms_as_percent_of_their_mean_size": 10.9}}, "median minutes for one hole on 32 CPUs, with each functional starting from the last one's orbitals": {"PBEsol": 6.8, "r²SCAN": 5.6, "HSE06": 56.4}, "run_times": ["single points of the ground state in VASP, in PBEsol, then r²SCAN, then HSE06, 3 runs (270 atoms): 3,410 to 5,388 s each on 32 vCPUs (AMD EPYC, Intel Xeon).", "single points with a core hole in VASP, in PBEsol, then r²SCAN, then HSE06, 27 runs (270 atoms): 2,311 to 5,767 s each on 32 vCPUs (AMD EPYC, Intel Xeon).", "single points with a core hole and no empty bands in VASP, from PBEsol's ground state, in PBEsol, then r²SCAN (270 atoms): 727 s on 32 vCPUs (Intel Xeon)."]}